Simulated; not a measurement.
{"formula": "C17H10ClN3O2", "space_group": "P-1", "property": "effective masses", "method": {"name": "r²SCAN+rVV10 without spin–orbit coupling or phonons, as the bare bands' conductivity masses, averaged over each edge's carriers at 300 K", "program": "The DFT code and BoltzTraP2 26.3.1"}, "notes": ["A carrier's mass is the harmonic mean over directions.", "The distance to the next band is the least at one k-point, among the states within 0.1 eV of the edge.", "A density-of-states mass gives the effective density of states at 300 K, and can lie under the conductivity mass where a band isn't parabolic.", "Values are capped at 50 mₑ. A heavier mass is only rough, and the interpolation's noise can make it far too light.", "Coordinates of k are in the reciprocal axes of the conventional cell.", "The remaining notes are on the crystal's structure and ground state.", "In a crystal of molecules, the gap in r²SCAN+rVV10 was typically 35 to 45% narrower than by G₀W₀ in our tests."], "values": {"electron_mass_mₑ": 5.3, "electron_masses_by_direction_mₑ": {"at 16° from a": 3.3, "at 14° from [1−11]": 5.1, "at 26° from [011]": 14}, "electron_density_of_states_mass_mₑ": 4.7, "effective_density_of_conduction_states_at_300_K_per_cm3": 2.6e+20, "conduction_bottom_at": "zone-boundary point k = (0.5, 0, 0.5)", "distance_to_the_next_conduction_band_eV": 0.01, "hole_mass_mₑ": 12, "hole_masses_by_direction_mₑ": {"at 8° from the normal to the ab plane": 6.8, "at 3° from b": 11, "at 6° from the normal to the bc plane": "over 50"}, "hole_density_of_states_mass_mₑ": 8.9, "effective_density_of_valence_states_at_300_K_per_cm3": 6.7e+20, "valence_top_at": "zone-boundary point k = (0, 0.5, 0.5)", "distance_to_the_next_valence_band_eV": 0.02}, "structure": {"cell": {"a": 5.86, "b": 7.333, "c": 15.31, "alpha": 85.77, "beta": 88.26, "gamma": 81.28}, "sites": [["C", "2i", 0.0022, 0.1833, 0.0811], ["C", "2i", -0.0062, 0.9327, 0.3933], ["C", "2i", 0.0175, 0.5633, 0.2281], ["C", "2i", 0.0412, 0.3435, 0.8572], ["C", "2i", 0.0929, 0.5307, 0.624], ["C", "2i", 0.0875, 0.6516, 0.0659], ["C", "2i", 0.1046, 0.919, 0.7471], ["C", "2i", 0.1216, 0.0332, 0.2211], ["C", "2i", 0.1514, 0.4462, 0.706], ["C", "2i", 0.1346, 0.3937, 0.3934], ["C", "2i", 0.1701, 0.9705, 0.6623], ["C", "2i", 0.1714, 0.086, 0.132], ["C", "2i", 0.2302, 0.76, 0.8842], ["C", "2i", 0.2215, 0.8903, 0.3636], ["C", "2i", 0.246, 0.485, 0.2458], ["C", "2i", 0.2876, 0.9354, 0.2784], ["C", "2i", 0.3032, 0.4013, 0.328], ["H", "2i", 0.0536, 0.1098, 0.5403], ["H", "2i", 0.1802, 0.3298, 0.4579], ["H", "2i", 0.2252, 0.5385, 0.5734], ["H", "2i", 0.2539, 0.5786, 0.0483], ["H", "2i", 0.3286, 0.3871, 0.7196], ["H", "2i", 0.3471, 0.9347, 0.6402], ["H", "2i", 0.3435, 0.0481, 0.1046], ["H", "2i", 0.3786, 0.4904, 0.1951], ["H", "2i", 0.4625, 0.8971, 0.254], ["H", "2i", 0.4813, 0.3446, 0.341], ["O", "2i", 0.2699, 0.8196, 0.7988], ["O", "2i", 0.3896, 0.6664, 0.9222], ["N", "2i", 0.0448, 0.2326, 0.9922], ["N", "2i", 0.2426, 0.2256, 0.8722], ["N", "2i", 0.2459, 0.158, 0.9528], ["Cl", "2i", 0.4235, 0.7788, 0.4384]], "relaxed_in": "r²SCAN+rVV10", "starting_structure": "a measured one from the Crystallography Open Database"}, "ground_state": {"method": "r²SCAN+rVV10", "program": "dft", "energy_above_hull_meV_per_atom": 322, "magnetic_order": "none"}, "notes_on_the_results": {"notes": ["Holes, whose edge lies at the zone-boundary point k = (0, 0.5, 0.5): 6.82 mₑ at 8° from the normal to the ab plane, 10.8 at 3° from b and 140 at 6° from the normal to the bc plane, with a harmonic mean of 12.2. Their density-of-states mass, with all bands and valleys, is 8.92 mₑ. At the edge's own wavevector, the next band lies 0.08 eV lower. Among the states within 0.1 eV of the edge, that vertical distance falls to about 0.02 eV.", "The remaining notes are on the crystal's structure and ground state.", "Its volume ends 7% smaller than in the measured structure from which it began. The calculation leaves out thermal and zero-point expansion."], "on_the_method": {"known_error": "We have no test on crystals of molecules or on bands as narrow as its electrons' and holes', whose masses depend strongly on the functional, and whose real carriers often hop as small polarons."}}, "run_times": {"this_property": ["r²SCAN+rVV10 single point with band energies, 5 runs (66 atoms, 18 k-points): from 17 s (bands at 14 k-points) to 2.2 min (bands at 320 k-points) on 16 vCPUs, summing to 5.5 min.", "BoltzTraP2, band interpolation and Boltzmann transport (66 atoms, 5 bands, 328 irreducible k-points): 4 s on 4 vCPUs (AMD EPYC).", "Together these used 87 vCPU-minutes."]}}